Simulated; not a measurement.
{"formula": "Si2CN4", "space_group": "Aea2", "property": "a dopant's or impurity's charge states, levels and formation energy", "of": {"defect": "Fe on C's site"}, "series": ["Guests on C's site in Si2CN4 (Aea2)", "Fe on C's site in different crystals"], "results": {"r²SCAN": {"method": {"name": "r²SCAN supercell at one k-point, searched from several starting structures in PBEsol, corrected for its size, and set against HSE06's band edges, with the energies of the states that are stable or nearly so from a larger supercell of 168 atoms", "program": "VASP 6.6.1 for the supercells and the alignment of the band edges, and our DFT code for the host's permittivities, gap in HSE06 and competing phases, with our own scripts for the search, the relaxations and the size correction", "known_error": "As it's run here, against 45 measured levels of 3d metals on a site (19 in Si or Ge), this method was 0.21 eV off on average, or 17% of the gap (101% at worst), and mostly too high, where guessing mid-gap is 24% off. Any that it didn't find in the gap (8) count as at its edge. That missed our pass mark, since it often mistook the change from one guest to another. As it's run here, 30 levels of 3d metals were 0.19 eV from measured ones on average, or 22% of their mean depth, and mostly too high. Any that it didn't find in the gap (1) count as at its edge. The tests of the method as it's run here weren't blind: the calculation, and our rules for which values count, were refined after results on those cases had been seen, though nothing was fitted to them. With earlier builds and no larger supercell, a blind test passed our mark on 28 levels of Ti to Cu, nearly all in tetrahedral semiconductors, whose depths were 0.18 eV from measured ones on average (21% of the mean depth), though both in gaps of over 3.5 eV were 0.8 eV too high. Formation energies were checked only for 8 interstitial 3d metals in Si, and were 0.43 eV (16%) from measured ones on average, and mostly too low.", "formation_energies": "They are VASP's, all lowered by 0.04 eV, which is our DFT code's difference from it on single points at a charge of 0, each with its own elements. That is because VASP's PAW files here are lighter."}, "values": {"host_band_gap_in_HSE06_eV": 5.77, "stable_charges": [1, 0, -1, -2, -3], "transition_levels": [{"charges": "+1/0", "above_valence_band_eV": 1.31, "below_conduction_band_eV": 4.46}, {"charges": "0/-1", "above_valence_band_eV": 3.24, "below_conduction_band_eV": 2.53}, {"charges": "-1/-2", "above_valence_band_eV": 4.23, "below_conduction_band_eV": 1.54}, {"charges": "-2/-3", "above_valence_band_eV": 4.54, "below_conduction_band_eV": 1.23}], "formation_energy_with_fermi_level_at_valence_band_top_eV": {"+2": 3.01, "+1": 2.98, "0": 4.29, "-1": 7.53, "-2": 11.76, "-3": 16.31, "-4": 22.66}, "formation_energy_with_fermi_level_in_mid_gap_eV": 4.29, "growth_for_these_energies": {"chemical_potentials_from_elements_at_0_K_eV": {"Fe": -0.31, "C": 0.0}, "in_equilibrium_with": ["the phases into which the crystal would decompose, in its place", "elemental C", "solid FeN from the Materials Project"]}, "unpaired_electrons": {"+1": null, "0": null, "-1": null, "-2": null, "-3": 3}, "capture_of_a_carrier": {"charge_before": -1, "captures": "hole", "zero_phonon_line_eV": 3.24, "relaxation_energy_eV": 0.78, "mean_phonon_energy_meV": 102, "huang_rhys_factor": 7.6, "classical_barrier_to_nonradiative_capture_eV": 1.95, "emission_peak_if_radiative_eV": 2.46, "emission_width_at_300_K_eV": 0.68}}, "bader_charges": {"method": "Bader's partition of r²SCAN's density in our DFT code, on VASP's structures and spins, in units of e. They are usually much smaller than formal charges.", "by_the_cell's_charge": {"+1": {"guest": 1.48, "atom_that_it_replaces": 1.94, "nearest_neighbours": [{"element": "N", "count": 2, "mean_charge": -1.3, "in_the_perfect_crystal": -1.81}]}, "0": {"guest": 1.42, "atom_that_it_replaces": 1.94, "nearest_neighbours": [{"element": "N", "count": 2, "mean_charge": -1.54, "in_the_perfect_crystal": -1.81}]}, "−1": {"guest": 1.37, "atom_that_it_replaces": 1.94, "nearest_neighbours": [{"element": "N", "count": 2, "mean_charge": -1.82, "in_the_perfect_crystal": -1.81}]}, "−2": {"guest": 1.15, "atom_that_it_replaces": 1.94, "nearest_neighbours": [{"element": "C", "count": 1, "mean_charge": 1.16, "in_the_perfect_crystal": 1.94}, {"element": "N", "count": 2, "mean_charge": -1.73, "in_the_perfect_crystal": -1.81}]}, "−3": {"guest": 1.12, "atom_that_it_replaces": 1.94, "nearest_neighbours": [{"element": "C", "count": 1, "mean_charge": 1.09, "in_the_perfect_crystal": 1.94}, {"element": "N", "count": 2, "mean_charge": -2.02, "in_the_perfect_crystal": -1.81}]}}}, "second_code": {"method": "Our DFT code repeated the stable states in r²SCAN as single points on VASP's structures and spins, with its own PAW files and its own energies of the elements. It then searched each for a lower electronic state, with the spin free and the atoms held. The structures, the band edges, any change in a larger supercell and any hydrogen-like estimate are taken from the first calculation, so those aren't checked.", "levels_above_valence_band": {"(+1/0)": {"VASP_eV": 1.31, "dft_eV": 1.32, "difference_as_percent_of_the_gap": 0.2}, "(0/−1)": {"VASP_eV": 3.24, "dft_eV": 3.24, "difference_as_percent_of_the_gap": -0.1}, "(−1/−2)": {"VASP_eV": 4.23, "dft_eV": 4.21, "difference_as_percent_of_the_gap": -0.3}, "(−2/−3)": {"VASP_eV": 4.54, "dft_eV": 4.56, "difference_as_percent_of_the_gap": 0.3}}, "formation_energy_from_the_elements_in_mid_gap": {"VASP_eV": 4.02, "dft_eV": 3.98, "difference_as_percent": -0.9}, "search_by_charge": {"+1": "It found no state more than 0.05 eV lower.", "0": "It found no state more than 0.05 eV lower.", "−1": "It found no state more than 0.05 eV lower.", "−2": "It found no state more than 0.05 eV lower.", "−3": "It found no state more than 0.05 eV lower."}}}, "HSE06": {"method": {"name": "HSE06 supercell at one k-point, with the atoms relaxed from where r²SCAN left them after a search in PBEsol, and also from where the other hybrid did, and from its own state with a further hole, and corrected for its size, with r²SCAN's changes of energy in a larger supercell of 168 atoms", "program": "Our DFT code, after the semilocal runs in VASP 6.6.1, with our own scripts for the search, the relaxations and the size correction", "known_error": "As it's run here, against 45 measured levels of 3d metals on a site (19 in Si or Ge), this method was 0.18 eV off on average, or 16% of the gap (101% at worst), where guessing mid-gap is 24% off. Any that it didn't find in the gap (7) count as at its edge. That missed our pass mark, since it often mistook the change from one guest to another. As it's run here, 30 levels of 3d metals were 0.18 eV from measured ones on average, or 21% of their mean depth. Any that it didn't find in the gap (5) count as at its edge. The tests of the method as it's run here weren't blind: the calculation, and our rules for which values count, were refined after results on those cases had been seen, though nothing was fitted to them."}, "values": {"host_band_gap_eV": 5.78, "stable_charges": [1, 0, -1, -3], "transition_levels": [{"charges": "+1/0", "above_valence_band_eV": 1.11, "below_conduction_band_eV": 4.67}, {"charges": "0/-1", "above_valence_band_eV": 2.9, "below_conduction_band_eV": 2.88}, {"charges": "-1/-3", "above_valence_band_eV": 4.43, "below_conduction_band_eV": 1.35}], "capture_of_a_carrier": {"charge_before": -1, "captures": "hole", "zero_phonon_line_eV": 2.9, "relaxation_energy_eV": 0.79, "mean_phonon_energy_meV": 94, "huang_rhys_factor": 8.4, "classical_barrier_to_nonradiative_capture_eV": 1.4, "emission_peak_if_radiative_eV": 2.11, "emission_width_at_300_K_eV": 0.66}}}, "DD-RSH-CAM": {"method": {"name": "DD-RSH-CAM supercell at one k-point, with the atoms relaxed from where r²SCAN left them after a search in PBEsol, and also from where the other hybrid did, and from its own state with a further hole, and corrected for its size, with r²SCAN's changes of energy in a larger supercell of 168 atoms", "program": "Our DFT code, after the semilocal runs in VASP 6.6.1, with our own scripts for the search, the relaxations and the size correction", "known_error": "As it's run here, against 42 measured levels of 3d metals on a site (19 in Si or Ge), this method was 0.23 eV off on average, or 19% of the gap (89% at worst), where guessing mid-gap is 24% off. Any that it didn't find in the gap (7) count as at its edge. That missed our pass mark, since it often mistook the change from one guest to another. It gave no value for 3 more. As it's run here, 27 levels of 3d metals were 0.44 eV from measured ones on average, or 51% of their mean depth. We count that as a miss. Any that it didn't find in the gap (7) count as at its edge. It gave no value for 3 more, which may be the harder ones. The tests of the method as it's run here weren't blind: the calculation, and our rules for which values count, were refined after results on those cases had been seen, though nothing was fitted to them."}, "values": {"host_band_gap_eV": 7.46, "stable_charges": [2, 1, 0, -1, -3, -4], "transition_levels": [{"charges": "+2/+1", "above_valence_band_eV": 0.31, "below_conduction_band_eV": 7.15}, {"charges": "+1/0", "above_valence_band_eV": 2.29, "below_conduction_band_eV": 5.17}, {"charges": "0/-1", "above_valence_band_eV": 3.7, "below_conduction_band_eV": 3.76}, {"charges": "-1/-3", "above_valence_band_eV": 5.58, "below_conduction_band_eV": 1.88}, {"charges": "-3/-4", "above_valence_band_eV": 6.74, "below_conduction_band_eV": 0.72}], "capture_of_a_carrier": {"charge_before": 0, "captures": "electron", "zero_phonon_line_eV": 3.76, "relaxation_energy_eV": 0.91, "mean_phonon_energy_meV": 89, "huang_rhys_factor": 10.1, "classical_barrier_to_nonradiative_capture_eV": 2.24, "emission_peak_if_radiative_eV": 2.85, "emission_width_at_300_K_eV": 0.69}}}}, "agreement": "The functionals r²SCAN, HSE06 and DD-RSH-CAM agree that this defect can turn positive (a donor level) or negative (an acceptor level), but not on its charges: in r²SCAN it is stable at a charge of +1, 0, −1, −2 and −3; in HSE06 at +1, 0, −1 and −3; in DD-RSH-CAM at +2, +1, 0, −1, −3 and −4. A level counts here however deep it is, and needn't dope the crystal. Of the levels that can be compared, (+1/0) differs most: r²SCAN, HSE06 and DD-RSH-CAM put it 23%, 19% and 31% of the way up their gaps, and differ by 12% of the gap. These results aren't independent: the hybrids start from r²SCAN's structures and spins, from each other's, or from their own with a further hole, and try no other charge, and r²SCAN takes HSE06's band edges. At a charge of −3 the two hybrids ended in different structures. Each tried the other's only where its notes say so, and no value of r²SCAN's comes from either. At a charge of −2 their spins differ, with a net moment of 2 μB in r²SCAN, 4 μB in HSE06 and 4 μB in DD-RSH-CAM.", "formation_energy_from_the_elements_in_mid_gap": {"about": "The guest comes from its element at 0 K, and any atom that it replaces returns to its own, so no compound limits their chemical potentials. The Fermi level is in the middle of HSE06's gap, and each method has its own lowest charge there. The elements have r²SCAN's structures and magnetic orders in each method, but for weak moments and moves worth under 0.05 eV, and any change that r²SCAN found in a larger supercell is added in each, unless the notes on HSE06 say otherwise. Unless it's noted otherwise, the r²SCAN and rev-vdW-DF2 values are VASP's, shifted by our DFT code's difference from it on single points in r²SCAN. The HSE06 value comes from the same code and supercells as its levels, with no dispersion forces. The rev-vdW-DF2 value comes from single points in VASP on r²SCAN's structures and spins, at each charge within 0.5 eV of the lowest in r²SCAN. HSE06's and rev-vdW-DF2's formation energies haven't been checked against measurements. HSE06's value rests on elemental Fe, and a hybrid is poorly suited to a magnetic metal.", "r²SCAN": {"program": "VASP, shifted towards our DFT code", "charge": 0, "energy_eV": 3.98}, "HSE06": {"program": "our DFT code", "charge": 0, "energy_eV": 4.02, "by_charge_with_fermi_level_at_valence_band_top_eV": {"+1": 2.91, "0": 4.02, "−1": 6.92, "−3": 15.78}}, "rev-vdW-DF2": {"program": "VASP, shifted towards our DFT code", "charge": 0, "energy_eV": 4.0}, "agreement": {"on_the_sign": "they agree", "spread_eV": 0.04, "spread_as_percent_of_the_mean_size": 1}}, "explaining_quantities": {"about": "These are for the first supercell, and the charges that came out stable, except those whose energy is only an estimate. Each functional relaxes from the last one's structure, and stops once it's predicted to gain under 8 meV more (16 in r²SCAN, after its first step), so distances may be a few hundredths of an Å off its own minimum, or still the last one's. One k-point can split bonds that should be equal, by as much as 6% for a soft centre in a narrow gap, and so a splitting of that size doesn't show a real distortion. A guest's move off its site may be false too. Orbitals are Kohn–Sham ones at the supercell's one k-point, which misses the band edges, and count from that functional's own valence-band top with no correction for the cell's charge, so they aren't transition levels. The nearest atoms needn't all be bonded.", "host_band_edges_on_r²SCAN's_structure_with_the_mean_potentials_aligned": {"r²SCAN": {"valence_band_top_eV": 0.0, "conduction_band_bottom_eV": 4.94}, "HSE06": {"valence_band_top_eV": -0.61, "conduction_band_bottom_eV": 5.17}}, "host_static_permittivity_in_r²SCAN_principal_values": [5.0, 5.1, 8.9], "r²SCAN": {"moments_and_shares": "within VASP's atomic spheres", "nearest_atoms_of_the_replaced_atom_Å": {"N": [1.21, 1.21]}, "by_charge": {"+1": {"is_settled": false, "nearest_atoms_Å": {"N": [1.68, 1.7, 2.07]}, "guest_off_its_site_Å": 1.06, "largest_move_of_a_host_atom_Å": 0.74, "the_cell's_moment_μB": 3, "moment_on_the_guest_μB": 2.93, "highest_filled_orbital": {"eV": -0.03, "percent_on_the_guest": 19}, "lowest_empty_orbital": {"eV": 1.03, "percent_on_the_guest": 30}}, "0": {"is_settled": false, "nearest_atoms_Å": {"N": [1.69, 1.71]}, "guest_off_its_site_Å": 1.07, "largest_move_of_a_host_atom_Å": 0.6, "the_cell's_moment_μB": 4, "moment_on_the_guest_μB": 3.1, "highest_filled_orbital": {"eV": 1.05, "percent_on_the_guest": 34}, "lowest_empty_orbital": {"eV": 2.24, "percent_on_the_guest": 91}}, "-1": {"is_settled": false, "nearest_atoms_Å": {"N": [1.75, 1.76]}, "guest_off_its_site_Å": 1.0, "largest_move_of_a_host_atom_Å": 0.62, "the_cell's_moment_μB": 5, "moment_on_the_guest_μB": 3.63, "highest_filled_orbital": {"eV": 2.39, "percent_on_the_guest": 40}, "lowest_empty_orbital": {"eV": 3.2, "percent_on_the_guest": 96}}, "-2": {"is_settled": false, "nearest_atoms_Å": {"N": [1.68, 1.73], "C": [1.98]}, "guest_off_its_site_Å": 1.23, "largest_move_of_a_host_atom_Å": 0.6, "the_cell's_moment_μB": 2, "moment_on_the_guest_μB": 2.06, "highest_filled_orbital": {"eV": 2.38, "percent_on_the_guest": 92}, "lowest_empty_orbital": {"eV": 3.63, "percent_on_the_guest": 54}}, "-3": {"nearest_atoms_Å": {"N": [1.76, 1.95, 2.2], "C": [1.93]}, "guest_off_its_site_Å": 1.22, "largest_move_of_a_host_atom_Å": 1.17, "the_cell's_moment_μB": 3, "moment_on_the_guest_μB": 2.76, "highest_filled_orbital": {"eV": 2.8, "percent_on_the_guest": 96}, "lowest_empty_orbital": {"eV": 4.69, "percent_on_the_guest": 44}}}}, "HSE06": {"moments_and_shares": "Hirshfeld's and Voronoi's, in our DFT code", "nearest_atoms_of_the_replaced_atom_Å": {"N": [1.2, 1.2]}, "by_charge": {"+1": {"nearest_atoms_Å": {"N": [1.7, 1.73, 2.08]}, "guest_off_its_site_Å": 1.06, "largest_move_of_a_host_atom_Å": 0.7, "the_cell's_moment_μB": 3, "moment_on_the_guest_μB": 3.55, "highest_filled_orbital": {"eV": -0.08, "percent_on_the_guest": 1}, "lowest_empty_orbital": {"eV": 2.07, "percent_on_the_guest": 12}}, "0": {"nearest_atoms_Å": {"N": [1.7, 1.7]}, "guest_off_its_site_Å": 1.06, "largest_move_of_a_host_atom_Å": 0.58, "the_cell's_moment_μB": 4, "moment_on_the_guest_μB": 3.5, "highest_filled_orbital": {"eV": 0.8, "percent_on_the_guest": 14}, "lowest_empty_orbital": {"eV": 3.33, "percent_on_the_guest": 19}}, "-1": {"nearest_atoms_Å": {"N": [1.74, 1.74]}, "guest_off_its_site_Å": 0.95, "largest_move_of_a_host_atom_Å": 0.63, "the_cell's_moment_μB": 5, "moment_on_the_guest_μB": 3.92, "highest_filled_orbital": {"eV": 2.07, "percent_on_the_guest": 19}, "lowest_empty_orbital": {"eV": 4.71, "percent_on_the_guest": 82}}, "-3": {"nearest_atoms_Å": {"N": [1.78, 1.97, 2.22], "C": [1.95]}, "guest_off_its_site_Å": 1.23, "largest_move_of_a_host_atom_Å": 1.19, "the_cell's_moment_μB": 3, "moment_on_the_guest_μB": 2.98, "highest_filled_orbital": {"eV": 2.34, "percent_on_the_guest": 20}, "lowest_empty_orbital": {"eV": 5.49, "percent_on_the_guest": 23}}}}, "DD-RSH-CAM": {"moments_and_shares": "Hirshfeld's and Voronoi's, in our DFT code", "nearest_atoms_of_the_replaced_atom_Å": {"N": [1.19, 1.19]}, "by_charge": {"+2": {"nearest_atoms_Å": {"N": [1.76, 1.87, 2.04]}, "guest_off_its_site_Å": 1.26, "largest_move_of_a_host_atom_Å": 0.67, "the_cell's_moment_μB": 2, "moment_on_the_guest_μB": 4.17, "highest_filled_orbital": {"eV": -0.1, "percent_on_the_guest": 0}, "lowest_empty_orbital": {"eV": 3.1, "percent_on_the_guest": 5}}, "+1": {"nearest_atoms_Å": {"N": [1.77, 1.78, 2.08]}, "guest_off_its_site_Å": 1.1, "largest_move_of_a_host_atom_Å": 0.63, "the_cell's_moment_μB": 3, "moment_on_the_guest_μB": 4.21, "highest_filled_orbital": {"eV": -0.08, "percent_on_the_guest": 0}, "lowest_empty_orbital": {"eV": 4.3, "percent_on_the_guest": 9}}, "0": {"nearest_atoms_Å": {"N": [1.72, 1.8]}, "guest_off_its_site_Å": 1.07, "largest_move_of_a_host_atom_Å": 0.57, "the_cell's_moment_μB": 4, "moment_on_the_guest_μB": 4.12, "highest_filled_orbital": {"eV": 0.72, "percent_on_the_guest": 32}, "lowest_empty_orbital": {"eV": 5.37, "percent_on_the_guest": 6}}, "-1": {"nearest_atoms_Å": {"N": [1.74, 1.74]}, "guest_off_its_site_Å": 0.91, "largest_move_of_a_host_atom_Å": 0.63, "the_cell's_moment_μB": 5, "moment_on_the_guest_μB": 4.26, "highest_filled_orbital": {"eV": 1.72, "percent_on_the_guest": 7}, "lowest_empty_orbital": {"eV": 6.75, "percent_on_the_guest": 60}}, "-3": {"nearest_atoms_Å": {"N": [1.8, 1.93]}, "guest_off_its_site_Å": 1.03, "largest_move_of_a_host_atom_Å": 1.24, "the_cell's_moment_μB": 3, "moment_on_the_guest_μB": 3.58, "highest_filled_orbital": {"eV": 2.47, "percent_on_the_guest": 16}, "lowest_empty_orbital": {"eV": 6.58, "percent_on_the_guest": 13}}, "-4": {"nearest_atoms_Å": {"N": [1.88, 2.0], "C": [2.16]}, "guest_off_its_site_Å": 1.09, "largest_move_of_a_host_atom_Å": 1.4, "the_cell's_moment_μB": 4, "moment_on_the_guest_μB": 3.74, "highest_filled_orbital": {"eV": 3.51, "percent_on_the_guest": 12}, "lowest_empty_orbital": {"eV": 7.55, "percent_on_the_guest": 1}}}}}, "structure": {"host": {"relaxed_in": "r²SCAN", "relaxed_by": "our DFT code", "cell": {"a": 5.467, "b": 13.926, "c": 4.85}, "sites": [["Si", "8b", 0.097, 0.2023, 0], ["C", "4a", 0, 0, 0.0491], ["N", "8b", 0.0282, 0.0856, 0.0553], ["N", "8b", 0.1257, 0.228, 0.6543]], "starting_structure": "a calculated one from the Materials Project"}, "defect_in_r²SCAN": {"supercell_vectors_Å": [[10.935, 0.0, 0.0], [5.467, -6.963, -7.274], [5.467, 6.963, -7.274]], "the_16_nearest_atoms_from_the_guest_by_charge_Å": {"+1, not settled": [["N", 0.36, 1.53, -0.59], ["N", 0.68, -1.27, -0.9], ["N", -1.57, -0.76, 1.11], ["C", -2.2, 0.29, 1.36], ["Si", -0.08, -2.79, -1.22], ["Si", -1.68, -2.58, 1.18], ["N", -2.69, 1.36, 1.57], ["Si", 0.95, 3.04, -1.17], ["N", -1.61, -3.02, -0.47], ["C", 3.17, 0.23, 1.51], ["N", -0.23, -2.99, 1.98], ["N", 3.0, 1.42, 1.57], ["N", 3.31, -0.97, 1.52], ["C", 0.4, 0.23, 3.87], ["N", 1.12, -3.75, -0.44], ["N", -2.09, -0.98, -3.25]], "0, not settled": [["N", 0.39, 1.55, -0.56], ["N", 0.78, -1.27, -0.83], ["N", -1.53, -0.89, 1.23], ["C", -2.11, 0.18, 1.47], ["Si", 0.13, -2.78, -1.13], ["N", -2.56, 1.27, 1.66], ["Si", -1.53, -2.67, 1.24], ["Si", 1.1, 2.98, -1.1], ["N", -1.44, -3.11, -0.4], ["C", 3.33, 0.16, 1.57], ["N", -0.07, -3.08, 2.04], ["N", 3.15, 1.35, 1.62], ["N", -1.96, -1.05, -3.22], ["C", -2.12, 0.14, -3.29], ["C", 0.56, 0.16, 3.91], ["N", 3.5, -1.03, 1.59]], "-1, not settled": [["N", 0.28, 1.68, -0.4], ["N", 0.81, -1.28, -0.89], ["N", -1.66, -0.85, 1.28], ["C", -2.19, 0.25, 1.51], ["Si", 0.07, -2.72, -1.09], ["Si", -1.63, -2.61, 1.28], ["Si", 0.94, 3.03, -1.01], ["N", -1.52, -3.05, -0.36], ["N", -2.65, 1.34, 1.72], ["C", 3.24, 0.24, 1.61], ["N", -0.17, -3.03, 2.08], ["N", 3.02, 1.42, 1.67], ["N", -2.04, -0.99, -3.21], ["C", -2.19, 0.21, -3.27], ["N", 3.48, -0.95, 1.63], ["C", 0.47, 0.22, 3.94]], "-2, not settled": [["N", 0.4, 1.44, -0.77], ["N", 0.84, -1.37, -0.63], ["C", -1.64, 0.04, 1.11], ["N", -1.7, -1.21, 1.5], ["N", -2.34, 1.05, 1.52], ["Si", 0.27, -2.81, -1.16], ["Si", 1.19, 2.81, -1.17], ["Si", -1.42, -2.8, 1.19], ["N", -1.29, -3.27, -0.47], ["C", 3.5, 0.02, 1.46], ["N", 3.28, 1.2, 1.52], ["N", 0.06, -3.31, 1.97], ["Si", -2.51, 2.67, 1.21], ["C", 0.74, -0.02, 3.81], ["C", -1.97, 0.01, -3.42], ["N", 1.43, 3.23, 1.96]], "-3": [["N", -0.3, 1.38, -1.05], ["C", 1.49, 0.51, 1.12], ["N", -1.5, -1.24, -0.06], ["N", 1.68, -0.79, 1.18], ["N", 2.11, 1.55, 1.59], ["Si", -1.32, -2.57, -1.05], ["Si", -0.08, 3.0, -1.2], ["Si", -2.61, -2.21, 1.03], ["N", 0.03, -3.55, -0.44], ["Si", 2.49, -2.27, 1.23], ["Si", 1.59, 3.13, 1.26], ["N", -3.28, -0.77, 1.82], ["N", -1.35, -2.95, 2.05], ["N", 1.4, 3.59, -0.4], ["C", -3.48, 0.41, 1.67], ["N", 2.73, -2.75, -0.43]]}}}, "notes": {"on all the methods": ["Charges from +2 to −4 were calculated, in a supercell of 84 atoms whose images lie 10.9 Å apart. There, at one mean-value k-point, away from Γ, VASP relaxed 144 defect structures with PBEsol, and then, with r²SCAN, the best at each charge that the defect held. A relaxation stops, often at its first step in the second functional, once it is predicted to gain under 4 meV more in the first or 8 meV in the second (16 after its first step), and that gain is counted. One that runs out of steps may have up to 50 meV left. The size correction (after Kumagai and Oba) uses a static permittivity of 5.0 to 8.9 by axis. Of the structures in PBEsol, 84 began from random distortions, at charges of +2, +1, 0, −1, −2, −3 and −4, and one of these came to no usable end. Where PBEsol left other forms near the best there, the lowest few were relaxed in r²SCAN too. Last, seven in PBEsol began from the best structure of a nearby charge. That stage, with its finds carried to nearby charges, lowered the first supercell's own state by 0.75 eV at −3 and 0.64 eV at −4. Since the first supercell's size can decide between close structures, three more of them, at charges of −1 and −2, were relaxed in r²SCAN in a larger one too. No clearly lower state came of that.", "Only the nearest neighbours are listed, so longer bonds may be left out.", "Every value leaves out spin–orbit coupling, which in r²SCAN hardly changes the host's gap.", "The host was relaxed with its symmetry kept. On a coarser k-mesh that both codes took, VASP's gap with the supercell's PAW files differs from our DFT code's in HSE06 by +0.001 eV (+0.0%), and in DD-RSH-CAM by +0.026 eV (+0.4%).", "DD-RSH-CAM's share of exact exchange comes from the electronic permittivity in r²SCAN, and wasn't made self-consistent. Fitted to the screening in the random-phase approximation on r²SCAN's bands, its inverse range is 1.31 Å⁻¹.", "The search can still miss a lower structure. In 91 settled defects of a random sample, twelve further random starting structures at each charge that they held lowered the least energy at some Fermi level by over 0.1 eV in 11, in r²SCAN's first supercell. The median of those falls was 0.4 eV (17% of the gap), and the largest 1.9 eV. Counting unstable charges too, 27 of 424 states fell by over 0.1 eV. This record's values include no such further random structures.", "To scale any error here, 0.1 eV is 1.7% of this crystal's gap in HSE06. The tests and other runs of ours that the methods' notes cite mostly used earlier builds of the programs."], "on r²SCAN": ["Aligned by the mean electrostatic potential, HSE06's valence-band top lies 0.61 eV below r²SCAN's, and its conduction-band bottom 0.23 eV above r²SCAN's, whose gap is 4.94 eV with the supercell's settings. Unless it is said below, a deep level stays put while those edges move, so its depth changes by that edge's shift.", "With r²SCAN, VASP also relaxed the states that are stable or nearly so in a larger supercell, of 168 atoms whose images lie 13.9 Å apart, and corrected them likewise. That changed their energies by −0.01 eV at +1, −0.01 eV at 0, −0.03 eV at −1, +0.05 eV at −2 and +0.03 eV at −3. One more state was run in that cell, but at a charge of +2, a carrier that was held in the first cell didn't stay localised there by our test, which can be too strict, so its energy is less sure. The results include those changes, while the structures and the relaxation that follows a capture are the first cell's. Any other charge takes the change of the nearest one that was repeated. Counting from the valence-band top, the first cell alone gave (+1/0) at 1.31 eV; (0/−1) at 3.26 eV; (−1/−2) at 4.16 eV; (−2/−3) at 4.56 eV.", "At a charge of −2, with two unpaired electrons and 87% of the atoms' spin on one Fe, it has 2 N at 1.68 to 1.73 Å and 1 C at 1.98 Å, where C had 2 N at 1.20 Å, and lies 1.2 Å off the site. At a charge of −3, with three unpaired electrons and 88% of the atoms' spin on one Fe, it has 2 N at 1.76 to 1.95 Å and 1 C at 1.93 Å, where C had 2 N at 1.20 Å, and lies 1.2 Å off the site, and one N atom has moved 1.2 Å away from the defect's site. At a charge of −1, with five unpaired electrons and 84% of the atoms' spin on one Fe, it has 2 N at 1.75 Å, where C had 2 N at 1.20 Å, and lies 1.0 Å off the site. At a charge of 0, with four unpaired electrons and 86% of the atoms' spin on one Fe, it has 2 N at 1.70 Å, where C had 2 N at 1.20 Å, and lies 1.1 Å off the site. At a charge of +1, with three unpaired electrons and 87% of the atoms' spin on one Fe, it has 2 N at 1.69 Å, where C had 2 N at 1.20 Å, and lies 1.1 Å off the site, and one N atom has moved 0.7 Å towards the defect's site.", "By these energies the crystal can't form from N₂ at 1000 K and 1 bar (−1.03 eV for N), so, of the growths that its competing phases allow, the one that needs the least of that gas is taken, whether or not it is the best. These energies put the crystal 82 meV per atom above its competing phases of other formulas, so it is taken as level with them, which narrows the chemical potentials' range or fixes them.", "At a charge of −1 the defect can capture a hole from the valence-band top, which frees 3.24 eV. The atoms then move, by 1.9 amu^½ Å in mass-weighted distance, and give 0.78 eV to phonons, so the emission peaks at 2.46 eV. Of that relaxation, 0.25 eV is the correction for the cell's size, mostly for the ions' polarisation beyond it. The motion and its forces are only those within the cell. By the forces that set off that motion, the phonons' mean energy is 102 meV, and so the Huang–Rhys factor is 7.6. That makes the band 0.66 eV wide at half its height in the cold, and 0.68 eV at 300 K. The two states' parabolas cross 2.0 eV up, which is the classical barrier to capture without light. Any error in HSE06's gap passes into these energies. Stiff modes rule the phonons' mean energy, so the Huang–Rhys factor is a lower bound. This isn't the light of a transition within Fe's own d or f shells, which wasn't calculated. The hole is taken from its band's edge, though by this method it first traps itself in this crystal, by 0.30 eV, which would lower the zero-phonon line by as much. In our tests of an earlier version of this method in GaN, emission peaks were 0.15 to 0.9 eV too low, or 4 to 26% of its gap.", "Where Fe has a partly filled d or f shell, its levels are less sure, since r²SCAN misplaces such a shell. The spin isn't settled, since in the first supercell, with one unpaired electron the charge of +1 lies only about 0.05 eV higher than with three; and with two unpaired electrons the charge of 0 lies only about 0.12 eV higher than with four; and with three unpaired electrons the charge of −1 lies only about 0.09 eV higher than with five; and with four unpaired electrons the charge of −2 lies only about 0.08 eV higher than with two.", "With the Fermi level less than 0.34 eV below the conduction-band bottom its energy is below zero, so it would form until it had pushed the Fermi level back. No growth is in equilibrium with so unstable a crystal. ", "The supercell's shape and volume were held, and the strain around this Fe reaches its images, so the formation energies may be too high or too low.", "The size correction reaches 4.1 eV in the first supercell, so the energy at a charge of −3 and −4 is less sure. By this method, the last electron at a charge of −3 is bound hardly more deeply, if at all, than one that traps itself in the perfect crystal, which gains 1.38 eV with its self-interaction avoided. So it may belong or pass to the host, and that charge may not be stable. HSE06 often makes so wide a gap too narrow, by a few tenths of an eV or, in the widest, by over 2 eV, so levels may lie further from one edge or both than is given, and one just inside the true gap may be missed. The edges' error also passes into the formation energies of charged states, and of those with a shallow or localised carrier.", "The chemical potentials rest on energies at 0 K in r²SCAN, by our DFT code, of the elements, the host and any competing phases, each relaxed within its symmetry and searched for lower magnetic states in small cells. Those phases were picked from lists of known and predicted crystals by earlier calculations and learned potentials' estimates, so one may have been missed. Unmeasured cells that seem to be only the host with a little of the guest weren't counted.", "The formation energy depends only on the difference between the two chemical potentials, and other pairs may give the same."], "on HSE06": ["Our DFT code then relaxed the perfect cell and 17 of the defect's structures in HSE06, on the same lattice. The perfect cell's atoms moved by up to 0.01 Å, which gained 0.07 eV, and the defect's structures were given the same moves beforehand. The valence-band top and the gap of 5.78 eV are HSE06's by our DFT code for the crystal's own cell, whose atoms were relaxed likewise, but on a k-mesh and with its symmetry kept. That widened the gap by 0.01 eV.", "At each structure's end our DFT code searched for a lower electronic state, with the net spin free. The atoms were held in that search, so it can miss a state that is lower only once they have moved. For the states that count it found none more than 0.03 eV lower.", "At a charge of +2 the defect was also relaxed from the structure and spin that it first had in DD-RSH-CAM, which gave no clearly lower state that it holds tightly. At a charge of −2 the defect was also relaxed from the structure and spin that it first had in DD-RSH-CAM, which gave no clearly lower state that it holds tightly. At a charge of −3 the defect was also relaxed from the structure and spin that it first had in DD-RSH-CAM, which gave no clearly lower state that it holds tightly. At a charge of 0 the defect was also relaxed from this hybrid's state at a charge of −1, with a further hole put on another N nearby, which gave no clearly lower state with that hole trapped.", "With r²SCAN, VASP also relaxed the states that are stable or nearly so in a larger supercell, of 168 atoms whose images lie 13.9 Å apart, and corrected them likewise. That changed their energies by −0.01 eV at +1, −0.01 eV at 0, −0.03 eV at −1, +0.05 eV at −2 and +0.03 eV at −3. One more state was run in that cell, but at a charge of +2, a carrier that was held in the first cell didn't stay localised there by our test, which can be too strict, so its energy is less sure. HSE06 wasn't run in that cell, and its energies at those charges are given the same changes. Any other charge takes the change of the nearest one that was repeated.", "As the Fermi level rises through the gap, the defect's charge goes from +1 to 0, then −1, then −3. (+1/0) lies 1.11 eV above the valence-band top and 4.67 eV below the conduction-band bottom. (0/−1) lies 2.90 eV above the valence-band top and 2.88 eV below the conduction-band bottom. (−1/−3) lies 4.43 eV above the valence-band top and 1.35 eV below the conduction-band bottom. It takes more than one electron at once (negative U), and there the charge −2 lies 0.20 eV higher.", "Counting from the valence-band top, the study from r²SCAN's energies, in HSE06's gap of 5.77 eV on r²SCAN's structure, has (+1/0) at 1.31 eV; (0/−1) at 3.24 eV; (−1/−2) at 4.23 eV; (−2/−3) at 4.54 eV.", "At a charge of −1, with five unpaired electrons and 79% of the atoms' spin on one Fe, it has 2 N at 1.74 Å, where C had 2 N at 1.20 Å, and lies 1.0 Å off the site. At a charge of −3, with three unpaired electrons and 85% of the atoms' spin on one Fe, it has 2 N at 1.78 to 1.97 Å and 1 C at 1.95 Å, where C had 2 N at 1.20 Å, and lies 1.2 Å off the site, and one N atom has moved 1.2 Å away from the defect's site. At a charge of 0, with four unpaired electrons and 77% of the atoms' spin on one Fe, it has 2 N at 1.70 Å, where C had 2 N at 1.20 Å, and lies 1.1 Å off the site. At a charge of +1, with three unpaired electrons and 80% of the atoms' spin on one Fe, it has 2 N at 1.70 to 1.73 Å, where C had 2 N at 1.20 Å, and lies 1.1 Å off the site, and one N atom has moved 0.7 Å towards the defect's site.", "The defect's own relaxation in HSE06 gained 0.16 eV at +2, 0.06 eV at +1, 0.03 eV at 0, 0.04 eV at −1, 0.03 eV at −2, 0.07 eV at −3 and 0.04 eV at −4.", "At a charge of −1 the defect can capture a hole from the valence-band top, which frees 2.90 eV. The atoms then move, by 2.2 amu^½ Å in mass-weighted distance, and give 0.79 eV to phonons, so the emission peaks at 2.11 eV. Of that relaxation, 0.26 eV is the correction for the cell's size, mostly for the ions' polarisation beyond it. The motion and its forces are only those within the cell. By the forces that set off that motion, the phonons' mean energy is 94 meV, and so the Huang–Rhys factor is 8.4. That makes the band 0.64 eV wide at half its height in the cold, and 0.66 eV at 300 K. The two states' parabolas cross 1.4 eV up, which is the classical barrier to capture without light. Any error in HSE06's gap passes into these energies. Stiff modes rule the phonons' mean energy, so the Huang–Rhys factor is a lower bound. This isn't the light of a transition within Fe's own d or f shells, which wasn't calculated. This hybrid's light, as it's calculated here, wasn't checked against measurement.", "Where Fe has a partly filled d or f shell, its levels are less sure, since its starting structures and spins come from semilocal functionals, and a hybrid too can misplace such a shell.", "In the study in r²SCAN, the last electron at a charge of −3 is bound hardly more deeply, if at all, than one that traps itself in the perfect crystal, which gains 1.38 eV with its self-interaction avoided. So it may belong or pass to the host, and that charge may not be stable. HSE06 often makes so wide a gap too narrow, by a few tenths of an eV or, in the widest, by over 2 eV, so levels may lie further from one edge or both than is given, and one just inside the true gap may be missed.", "The search can miss holes that are trapped on separate anions, and the hybrid was given a further start for them only where its notes say so, on one choice of atoms. So a state with several holes may lie lower than any here, by some tenths of an eV or more, which would move or add levels on the valence band's side."], "on DD-RSH-CAM": ["Our DFT code then relaxed the perfect cell and 17 of the defect's structures in DD-RSH-CAM, on the same lattice. The perfect cell's atoms moved by up to 0.05 Å, which gained 0.35 eV, and the defect's structures were given the same moves beforehand. The valence-band top and the gap of 7.46 eV are DD-RSH-CAM's by our DFT code for the crystal's own cell, whose atoms were relaxed likewise, but on a k-mesh and with its symmetry kept. That widened the gap by 0.04 eV. DD-RSH-CAM's share of exact exchange falls from 100% at short range to 30% at long range, which is the inverse of the crystal's electronic permittivity, and is half way between at 0.4 Å.", "At each structure's end our DFT code searched for a lower electronic state, with the net spin free. The atoms were held in that search, so it can miss a state that is lower only once they have moved. At a charge of −2 the state that counts is that search's, with four unpaired electrons, and lies 0.69 eV below the state with two unpaired electrons from which the search began, which is part of its gain on relaxing.", "At a charge of −2 the defect was also relaxed from the structure and spin that it first had in HSE06, which gave no clearly lower state that it holds tightly. At a charge of −3 the defect was also relaxed from the structure and spin that it first had in HSE06, which gave no clearly lower state that it holds tightly. At a charge of +1 the defect was also relaxed from this hybrid's state at a charge of 0, with a further hole put on another N nearby, which gave no clearly lower state with that hole trapped.", "With r²SCAN, VASP also relaxed the states that are stable or nearly so in a larger supercell, of 168 atoms whose images lie 13.9 Å apart, and corrected them likewise. That changed their energies by −0.01 eV at +1, −0.01 eV at 0, −0.03 eV at −1, +0.05 eV at −2 and +0.03 eV at −3. One more state was run in that cell, but at a charge of +2, a carrier that was held in the first cell didn't stay localised there by our test, which can be too strict, so its energy is less sure. DD-RSH-CAM wasn't run in that cell, and its energies at those charges are given the same changes. Any other charge takes the change of the nearest one that was repeated.", "As the Fermi level rises through the gap, the defect's charge goes from +2 to +1, then 0, then −1, then −3, then −4. (+2/+1) lies 0.31 eV above the valence-band top and 7.15 eV below the conduction-band bottom. (+1/0) lies 2.29 eV above the valence-band top and 5.17 eV below the conduction-band bottom. (0/−1) lies 3.70 eV above the valence-band top and 3.76 eV below the conduction-band bottom. (−1/−3) lies 5.58 eV above the valence-band top and 1.88 eV below the conduction-band bottom. It takes more than one electron at once (negative U), and there the charge −2 lies 0.18 eV higher. (−3/−4) lies 6.74 eV above the valence-band top and 0.72 eV below the conduction-band bottom.", "Counting from the valence-band top, the study from r²SCAN's energies, in HSE06's gap of 5.8 eV, has (+1/0) at 1.31 eV; (0/−1) at 3.24 eV; (−1/−2) at 4.23 eV; (−2/−3) at 4.54 eV. That puts (+1/0) 4.46 eV, (0/−1) 2.53 eV, (−1/−2) 1.54 eV and (−2/−3) 1.23 eV below HSE06's conduction-band bottom.", "At a charge of −1, with five unpaired electrons and 85% of the atoms' spin on one Fe, it has 2 N at 1.74 Å, where C had 2 N at 1.19 Å, and lies 0.9 Å off the site. At a charge of −3, with three unpaired electrons and 81% of the atoms' spin on one Fe, it has 2 N at 1.80 to 1.93 Å, where C had 2 N at 1.19 Å, and lies 1.0 Å off the site, and one N atom has moved 1.2 Å away from the defect's site. At a charge of 0, with four unpaired electrons and 75% of the atoms' spin on one Fe, it has 2 N at 1.72 to 1.80 Å, where C had 2 N at 1.19 Å, and lies 1.1 Å off the site. At a charge of −4, with four unpaired electrons and 93% of the atoms' spin on one Fe, it has 2 N at 1.88 to 2.00 Å and 1 C at 2.16 Å, where C had 2 N at 1.19 Å, and lies 1.1 Å off the site, and one N atom has moved 1.4 Å away from the defect's site. At a charge of +1, with three unpaired electrons and 74% of the atoms' spin on one Fe, it has 3 N at 1.77 to 2.08 Å, where C had 2 N at 1.19 Å, and lies 1.1 Å off the site.", "The defect's own relaxation in DD-RSH-CAM gained 1.22 eV at +2, 0.54 eV at +1, 0.42 eV at 0, 0.20 eV at −1, 1.39 eV at −2, 0.69 eV at −3 and 0.32 eV at −4.", "At a charge of 0 the defect can capture an electron from the conduction-band bottom, which frees 3.76 eV. The atoms then move, by 2.0 amu^½ Å in mass-weighted distance, and give 0.91 eV to phonons, so the emission peaks at 2.85 eV. Of that relaxation, 0.29 eV is the correction for the cell's size, mostly for the ions' polarisation beyond it. The motion and its forces are only those within the cell. By the forces that set off that motion, the phonons' mean energy is 89 meV, and so the Huang–Rhys factor is 10. That makes the band 0.67 eV wide at half its height in the cold, and 0.69 eV at 300 K. The two states' parabolas cross 2.2 eV up, which is the classical barrier to capture without light. Any error in DD-RSH-CAM's gap passes into these energies. Stiff modes rule the phonons' mean energy, so the Huang–Rhys factor is a lower bound. This isn't the light of a transition within Fe's own d or f shells, which wasn't calculated. This hybrid's light, as it's calculated here, wasn't checked against measurement.", "Where Fe has a partly filled d or f shell, its levels are less sure, since its starting structures and spins come from semilocal functionals, and a hybrid too can misplace such a shell.", "In the study in r²SCAN, the last hole at a charge of +2 is bound hardly more deeply, if at all, than one that traps itself in the perfect crystal, which gains 0.30 eV with its self-interaction avoided. So it may belong or pass to the host, and that charge may not be stable. In the study in r²SCAN, the last electron at a charge of −3 and −4 is bound hardly more deeply, if at all, than one that traps itself in the perfect crystal, which gains 1.38 eV with its self-interaction avoided. So it may belong or pass to the host, and those charges may not be stable.", "The search can miss holes that are trapped on separate anions, and the hybrid was given a further start for them only where its notes say so, on one choice of atoms. So a state with several holes may lie lower than any here, by some tenths of an eV or more, which would move or add levels on the valence band's side."]}, "run_times": ["HSE06 single point, with a search for lower states, in our DFT code, 2 runs (84 atoms): 322 to 339 s each on 8 vCPUs (AMD EPYC, Intel Xeon).", "HSE06 relaxation, with a search for lower states, in our DFT code, 18 runs (84 atoms): 338 to 3,996 s each on 8 vCPUs (AMD EPYC, Intel Xeon).", "HSE06 band edges of the host in our DFT code (14 atoms): 15 s on 16 vCPUs (AMD EPYC).", "HSE06 relaxation of the host's own cell in our DFT code (14 atoms): 46 s on 8 vCPUs (Intel Xeon).", "HSE06 band edges of the host in our DFT code (14 atoms): 40 s on 8 vCPUs (AMD EPYC).", "DD-RSH-CAM single point, with a search for lower states, in our DFT code, 2 runs (84 atoms): 468 to 1,640 s each on 8 vCPUs (AMD EPYC, Intel Xeon).", "DD-RSH-CAM relaxation, with a search for lower states, in our DFT code, 19 runs (84 atoms): 698 to 16,006 s each on 8 vCPUs (AMD EPYC, Intel Xeon).", "DD-RSH-CAM band edges of the host in our DFT code (14 atoms): 22 s on 16 vCPUs (AMD EPYC).", "DD-RSH-CAM relaxation of the host's own cell in our DFT code (14 atoms): 86 s on 8 vCPUs (AMD EPYC).", "DD-RSH-CAM band edges of the host in our DFT code (14 atoms): 120 s on 8 vCPUs (Intel Xeon).", "HSE06 single point of a reference in our DFT code, 2 runs (1 to 4 atoms): 26 to 76 s each on 8 vCPUs (AMD EPYC).", "r²SCAN single point, with a search for lower states, in our DFT code, 6 runs (84 atoms): 43 to 194 s each on 8 vCPUs (AMD EPYC, Intel Xeon).", "r²SCAN single point of a reference in our DFT code, 2 runs (1 to 4 atoms): 4 s each on 8 vCPUs (AMD EPYC)."]}